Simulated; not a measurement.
{"formula": "KMn8O16", "space_group": "P-1", "property": "band gap", "method": {"name": "HSE06, without phonons or spin–orbit coupling", "program": "The DFT code, with its own PAW data", "known_error": "In our tests on 44 magnetic insulators of 3d metals, HSE06 missed the measured gap, mostly an edge of absorption, by 0.7 eV on average, and was usually too wide."}, "notes": ["HSE06 can hold up moments and open a false gap in a compound that is really a metal, as many with one d electron or a mixed valence are.", "The remaining notes are on the crystal's structure and ground state.", "r²SCAN+U can choose the wrong magnetic order, or give one to a crystal that really has none."], "caution": "The crystal's structure or ground state is in some doubt; see the notes after the results.", "values": {"band_gap_eV": 0.45, "gap_type": null, "least_direct_gap_eV": null, "sizes_of_the_largest_moments_within_atomic_spheres_μB": {"Mn": 3.3}}, "structure": {"cell": {"a": 5.74, "b": 7.098, "c": 7.073, "alpha": 87.27, "beta": 78.28, "gamma": 78.24}, "sites": [["K", "1a", 0, 0, 0], ["Mn", "2i", 0.0762, 0.1812, 0.5148], ["Mn", "2i", 0.1666, 0.5138, 0.8184], ["Mn", "2i", 0.3343, 0.4821, 0.1815], ["Mn", "2i", 0.4255, 0.8158, 0.4843], ["O", "2i", 0.0223, 0.6233, 0.2926], ["O", "2i", 0.1471, 0.3577, 0.047], ["O", "2i", 0.1644, 0.7068, 0.6245], ["O", "2i", 0.1694, 0.9531, 0.3589], ["O", "2i", 0.3218, 0.0532, 0.6425], ["O", "2i", 0.3294, 0.2943, 0.3784], ["O", "2i", 0.3496, 0.6405, 0.952], ["O", "2i", 0.4791, 0.3824, 0.7071]], "relaxed_in": "r²SCAN+U (U = 1.7 eV on Mn)", "starting_structure": "a calculated one from the Materials Project"}, "ground_state": {"method": "r²SCAN+U", "program": "dft", "energy_above_hull_meV_per_atom": 0, "band_gap_eV": 0.0, "magnetic_order": "ferrimagnetic", "kind_of_order_is_decided_in_this_method": false}, "notes_on_the_results": {"notes": ["By itself the majority spin has a gap of 0.45 eV, and the minority spin one of 3.35.", "The band edges were sought over the whole zone, but the least direct gap wasn't.", "HSE06's state is the lowest that the DFT code found in a search among other orbitals, spin states and valences, in the ground state's cell and magnetic order.", "It lies 2.7 meV per atom below the state that HSE06 reaches without a search, which has no gap.", "Atoms of Mn whose moments are alike in size in r²SCAN+U, at about 2.90 μB, have from 2.85 to 3.30 μB in it.", "Its electrons have less symmetry than the structure, which wasn't relaxed in that state.", "A distortion would probably widen the gap.", "The search can miss a lower state, and doesn't try orders of the charges or orbitals that need a larger cell.", "The gap is from a k-mesh of 60 points, and changes by under 1% on one of 168.", "The remaining notes are on the crystal's structure and ground state.", "The magnetic order is undecided, since the lowest states are too close to rank with confidence.", "The ground state's Fermi level lies about 0.3 eV above a gap of about 1.3 eV, with 1 electron between them for every 25 atoms.", "The crystal comes out as a metal with its U, which suits insulators: a U favours moments, and an order of charges or orbitals that would open a gap can be missed."]}, "run_times": {"this_property": ["HSE06 single point (25 atoms, 60 k-points, spin-polarised): 5.4 min on 16 vCPUs (Intel Xeon).", "HSE06 search for a lower state of the electrons (25 atoms, 60 k-points, spin-polarised): 38 min on 16 vCPUs (Intel Xeon).", "HSE06 single point with a search for the band edges (25 atoms, 60 k-points, spin-polarised): 4.5 min on 16 vCPUs (Intel Xeon).", "HSE06 single point with a search for the band edges, on a denser k-mesh (25 atoms, 168 k-points, spin-polarised): 16 min on 16 vCPUs (Intel Xeon).", "Together these used 17 vCPU-hours."]}}